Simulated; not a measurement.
{"formula": "Ag2MgInF7", "space_group": "Imma", "property": "Seebeck coefficient against doping and temperature", "of": {"carriers": "electrons"}, "method": {"name": "Boltzmann equation at a constant relaxation time, on HSE06's bands with spin–orbit coupling, as our own script fitted them to its levels and r²SCAN's", "program": "The DFT code and BoltzTraP2 26.3.1", "known_error": "In our only tests with gaps over 1 eV in r²SCAN, on three oxides and TiCoSb, whose gaps reach 2.2 eV, it fell short of all 14 measured coefficients, typically by a third."}, "notes": ["BoltzTraP2 interpolated the bands from 98 k-points that symmetry leaves distinct, and misses further points near the edges by about 1 meV.", "Each mass is that of one parabolic band with as many electrons and the same conductivity or Seebeck coefficient.", "The values without an axis are for grains of all orientations side by side.", "While one sign of carrier conducts, the coefficient depends on how the relaxation time changes with energy, and not on its length. The second set of values has scattering in proportion to the density of states, which in doped crystals missed measurements by more, nearly always falling short, and sometimes had the wrong sign.", "The highest power factor is sought among the dopings of 10¹⁷ to 10²¹ per cm³ that give the coefficient the carriers' own sign, and leave the Fermi level within 0.5 eV of the gap.", "Doping only moves the Fermi level in the static crystal's bands, which is crude at 10²¹ per cm³. Phonon drag and polarons are left out, and whether the crystal can be so doped or so heated isn't calculated.", "The remaining notes are on the crystal's structure and ground state.", "r²SCAN puts Cu's and Ag's filled d levels too high, so such a compound's gap is typically 1 to 2 eV too narrow, and can close."], "caution": "Some of these results are doubtful; see the notes after them.", "structure": {"cell": {"a": 7.466, "b": 10.582, "c": 7.803}, "sites": [["Ag", "4a", 0, 0, 0], ["Ag", "4c", 0.25, 0.25, 0.25], ["Mg", "4d", 0.25, 0.25, 0.75], ["In", "4b", 0, 0, 0.5], ["F", "4e", 0, 0.25, 0.8153], ["F", "8h", 0, 0.1012, 0.269], ["F", "16j", 0.2073, 0.1191, 0.5709]], "relaxed_in": "r²SCAN", "starting_structure": "a calculated one from the Materials Cloud three-dimensional crystals database, as copied in the data set Massive Atomic Diversity"}, "values": {"net_doping_per_cm3": [1e+18, 1e+19, 1e+20, 1e+21], "seebeck_coefficient_microvolt_per_K": {"300 K": [-411, -220, -72, null], "600 K": [-501, -306, -130, null], "900 K": [-554, -358, -172, null]}, "seebeck_coefficient_with_scattering_by_density_of_states_microvolt_per_K": {"300 K": [-362, -177, -48, null], "600 K": [-454, -260, -94, null], "900 K": [-506, -310, -131, null]}, "seebeck_coefficient_by_axis_microvolt_per_K": {"a": {"300 K": [-412, -220, -72, null], "600 K": [-502, -306, -130, null], "900 K": [-555, -358, -173, null]}, "b": {"300 K": [-411, -220, -72, null], "600 K": [-501, -305, -130, null], "900 K": [-554, -357, -172, null]}, "c": {"300 K": [-411, -220, -72, null], "600 K": [-501, -305, -129, null], "900 K": [-554, -357, -172, null]}}, "conductivity_over_relaxation_time_1e18_per_ohm_m_s": {"300 K": [0.053, 0.53, 5.1, null], "600 K": [0.052, 0.52, 5.1, null], "900 K": [0.051, 0.51, 5.0, null]}, "conductivity_over_relaxation_time_by_axis_1e18_per_ohm_m_s": {"a": {"300 K": [0.055, 0.55, 5.3, null], "600 K": [0.054, 0.54, 5.3, null], "900 K": [0.053, 0.53, 5.2, null]}, "b": {"300 K": [0.053, 0.53, 5.1, null], "600 K": [0.052, 0.52, 5.1, null], "900 K": [0.051, 0.51, 5.0, null]}, "c": {"300 K": [0.051, 0.51, 4.9, null], "600 K": [0.05, 0.5, 4.9, null], "900 K": [0.049, 0.49, 4.8, null]}}, "fermi_level_above_the_conduction_band_bottom_eV": {"300 K": [-0.06, 0.01, 0.14, null], "600 K": [-0.17, -0.05, 0.13, null], "900 K": [-0.31, -0.12, 0.1, null]}, "conductivity_mass_in_electron_masses": {"300 K": [0.53, 0.54, 0.55, null], "600 K": [0.54, 0.55, 0.56, null], "900 K": [0.56, 0.56, 0.56, null]}, "seebeck_mass_in_electron_masses": {"300 K": [0.53, 0.53, 0.54, null], "600 K": [0.53, 0.53, 0.54, null], "900 K": [0.54, 0.54, 0.54, null]}, "highest_power_factor_over_relaxation_time_1e10_W_per_m_K2_s": {"300 K": 3.0, "600 K": 8.5, "900 K": 15}, "doping_at_that_power_factor_per_cm3": {"300 K": 3e+19, "600 K": 1e+20, "900 K": 2e+20}, "seebeck_coefficient_at_that_power_factor_microvolt_per_K": {"300 K": -131, "600 K": -132, "900 K": -135}, "gap_of_these_bands_eV": 3.38}, "ground_state": {"method": "r²SCAN", "program": "dft", "energy_above_hull_meV_per_atom": 9, "magnetic_order": "none"}, "notes_on_the_results": {"notes": ["The bands are r²SCAN's, corrected by a fit to HSE06's own levels at 36 k-points. Near the edges the fit misses a point that is left out of it by about 1 meV, on average.", "The bands have a gap of 3.38 eV, against a gap of 1.82 eV in r²SCAN with spin–orbit coupling.", "Within 0.3 eV of their bottom, the conduction bands have minima at Γ (one valley).", "A null Seebeck coefficient at one doping is where the Fermi level would lie over 0.5 eV beyond the gap, which wasn't calculated."]}, "run_times": {"this_property": ["r²SCAN+SOC single point with band energies, 5 runs (22 atoms, 3×3×3 k-mesh): from 12 s (bands at 6 k-points) to 28 s (bands at 40 k-points) on 16 vCPUs (AMD EPYC), summing to 2.0 min.", "Gaussian-process model of a hybrid's correction to the bands, 3 runs: 1 to 2 s each on 4 vCPUs (Intel Xeon), summing to 4 s.", "HSE06+SOC single point with band energies, 5 runs (22 atoms, 16 k-points, bands at 6 k-points, light settings): 67 to 88 s each on 32 vCPUs (AMD EPYC), summing to 6.3 min.", "BoltzTraP2, band interpolation and Boltzmann transport (22 atoms, 17 bands, 98 irreducible k-points): 5 s on 4 vCPUs (Intel Xeon).", "BoltzTraP2, band interpolation and search for valleys (22 atoms, 17 bands, 98 irreducible k-points): 3 s on 4 vCPUs (Intel Xeon).", "Together these used 3.9 vCPU-hours."]}}